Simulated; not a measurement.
{"material": "amorphous SiO₂/largely crystalline HfO₂ with an oxide layer of 75% Te and 25% Ga", "family": "dipole layers between amorphous silica and largely crystalline hafnia", "design": {"dopant": "Ga", "codopant": "Te", "share": 75}, "added_cations_1e14_per_cm2": {"Ga": 1.81, "Te": 5.44}, "method": "Learned potentials made this structure. NEP89 quenched the two films, and PET-MAD relaxed them, and then, with every mass set to 25 u, melted the middle of the stack at 5000 K, held it at 3200 K for 4.5 ps, cooled it to 1400 K in 9 ps and then to 100 K, and relaxed it. r²SCAN at 500 eV (PAW, Γ point, dipole correction) then relaxed it for up to 12 steps, towards 0.12 eV/Å. Atoms tagged 0 stayed where the potentials put them, and those tagged 2 moved as one body. The undoped stacks' and crystalline oxides' values were calculated beforehand in the DFT code, with the same PAW files. A threshold shift is the vacuum step of a blank, which is the same stack with a layer of HfO₂, less this stack's.", "check_against_measurements": "This method missed its check: for six elements, differences between mean shifts were 0.32 V off, where 0.25 was allowed and predicting no change gives 0.44. That supports a large change's direction, and not its size. The other quantities are unchecked. No measured shift was compared for Ga. No measured shift was compared for Te.", "limits": "There is no silicon channel, gate metal or fixed charge, and the layer was put at the interface by hand. The potentials have no explicit long-range electrostatics. PET-MAD's energies favour large dipoles more than r²SCAN's do, so it probably exaggerates differences between layers. The slab's free faces can set its gap. The melt's height is fixed by an assumed volume for each oxide, which the added thickness mostly repeats.", "note": "This is one small glass. Its step scatters from glass to glass by 0.6 to 1.2 V, depending on the layer, so only the mean of many is a prediction. A state's shares are as the DFT code divides it among the atoms, and another division would give other shares.", "zero_of_the_shifts": "The blank only adds HfO₂ to HfO₂, which should shift nothing, yet its vacuum step lies 0.26 ± 0.05 V from that of the stack with no layer, for an unknown cause. So the zero of these shifts is unsure by about that much, and those from the blank were mostly more negative than the measured ones.", "threshold_shift_of_all_cells_V": {"mean": -0.64, "standard_error": 0.068, "cells": 127, "mean_from_the_stack_with_no_layer": -0.374}, "r2SCAN": {"vacuum_step_hafnia_less_silica_eV": -0.925, "slab_gap_eV": 3.591, "highest_filled_state_shares": {"O": 0.71, "Si": 0.0, "Hf": 0.01, "Ga": 0.0, "Te": 0.27}, "lowest_empty_state_shares": {"O": 0.45, "Si": 0.01, "Hf": 0.06, "Ga": 0.0, "Te": 0.48}, "threshold_shift_V": -0.47, "largest_force_left_eV_per_angstrom": 0.113, "dopants": {"Ga": {"effective_coordination_number": 4.47, "oxygen_bond_angstrom": 1.885, "share_of_its_oxygens_on_Si": 0.22, "share_of_its_oxygens_on_Hf": 0.56}, "Te": {"effective_coordination_number": 3.13, "oxygen_bond_angstrom": 1.902, "share_of_its_oxygens_on_Si": 0.24, "share_of_its_oxygens_on_Hf": 0.35}}, "Si_O_Si_bridges": 43, "oxygens_on_one_Si": 10, "O_O_bonds": 0}, "structure_from_the_learned_potentials": {"cell_angstrom": [10.5, 10.5, 30.0], "elements": "O O Si O Si O O O O O Si Si O O O O O O O Si O O Si O O O O O Si O O O O Si O Si O Si O O Si O O O Si O O O Si O Si Si Si Si Si O O O O O O O O O Si Si Si Si O Si O Si O O O Hf O O O O O O O Hf Hf O O O O O Hf Hf O O O O O O Hf Hf O O Hf O Hf O O Hf Hf O Hf Hf O O Hf O Hf O O Hf O O O O O O Hf O Hf O O Hf O O O Hf O Hf Hf O O Hf Hf O O O Ga Te Ga O O O O O Te O Te O O O Te Te O Te O O O", "tags": "11101100100001111100010011001010101110101001101101000000001100000111111121221212111222211121221111211111122112211222122221212222112211121122211211111111111111111111111", "positions_angstrom": [[0.01, 2.248, 11.963], [0.103, 3.892, 9.792], [2.399, 0.398, 9.568], [2.556, 7.418, 8.835], [0.502, 2.402, 10.421], [8.726, 2.887, 13.78], [2.048, 0.667, 8.008], [3.734, 3.728, 6.075], [1.526, 9.587, 9.975], [0.396, 8.59, 7.791], [4.088, 7.032, 8.485], [5.14, 9.681, 6.956], [4.251, 5.845, 7.397], [6.133, 5.114, 18.804], [5.439, 0.209, 12.202], [2.962, 7.664, 14.029], [0.136, 7.443, 10.095], [0.885, 5.794, 11.882], [7.866, 5.01, 7.686], [4.957, 4.532, 6.759], [5.914, 10.472, 8.157], [8.219, 10.428, 9.469], [1.022, 4.642, 8.648], [4.654, 8.32, 7.695], [9.321, 4.828, 18.797], [6.202, 9.07, 10.28], [7.579, 8.41, 7.986], [7.849, 2.363, 8.425], [9.37, 3.433, 17.828], [9.134, 9.117, 5.914], [0.827, 8.142, 20.211], [1.551, 3.405, 7.736], [7.0, 4.433, 10.014], [1.189, 8.236, 9.139], [8.122, 2.015, 11.113], [10.139, 6.724, 11.458], [4.243, 8.41, 11.651], [7.139, 3.821, 8.505], [3.579, 5.949, 11.802], [9.204, 5.132, 5.543], [2.254, 5.144, 11.333], [6.347, 9.361, 5.88], [3.873, 10.435, 6.283], [2.234, 5.065, 9.698], [7.816, 4.227, 14.037], [7.524, 7.031, 5.799], [6.251, 6.51, 11.792], [1.991, 1.774, 10.331], [2.306, 0.413, 6.425], [6.334, 0.86, 14.958], [7.704, 5.474, 6.137], [7.001, 9.549, 8.981], [0.225, 5.644, 5.93], [2.143, 3.384, 6.195], [7.676, 8.526, 6.361], [5.615, 3.677, 7.976], [6.231, 4.824, 5.73], [2.024, 1.841, 5.691], [4.944, 6.643, 9.736], [10.121, 1.455, 9.464], [0.423, 7.21, 5.474], [0.58, 5.734, 7.524], [1.295, 9.807, 5.759], [1.266, 4.502, 5.366], [0.193, 8.676, 6.199], [4.772, 6.911, 11.312], [7.282, 5.315, 11.337], [8.526, 1.479, 9.619], [8.769, 5.935, 11.174], [9.006, 1.938, 12.495], [7.1, 4.333, 12.594], [4.944, 9.769, 11.042], [9.233, 6.851, 22.8], [0.43, 5.438, 20.938], [7.484, 9.603, 24.573], [5.736, 8.314, 24.194], [7.657, 8.89, 14.684], [2.238, 4.331, 22.61], [9.172, 7.546, 19.268], [3.988, 1.921, 24.632], [3.987, 2.884, 20.692], [0.103, 3.533, 16.849], [7.859, 2.951, 17.485], [9.24, 3.072, 24.198], [0.485, 0.487, 23.099], [5.742, 4.322, 22.613], [0.489, 1.921, 24.627], [3.906, 8.266, 20.391], [0.339, 0.16, 20.886], [2.259, 0.227, 19.055], [9.234, 8.315, 24.192], [9.132, 9.306, 20.388], [3.981, 9.605, 24.568], [7.485, 7.163, 24.62], [3.437, 10.377, 14.477], [2.112, 3.079, 15.016], [4.044, 5.344, 20.953], [8.771, 0.44, 13.127], [7.485, 5.732, 23.093], [7.444, 1.348, 19.215], [7.496, 0.246, 20.964], [2.256, 2.667, 18.803], [5.608, 9.267, 20.429], [0.866, 9.125, 14.89], [2.317, 9.364, 20.554], [3.983, 7.165, 24.619], [3.986, 4.36, 24.565], [2.366, 4.199, 20.475], [2.16, 3.836, 16.993], [0.481, 9.606, 24.564], [3.984, 5.734, 23.093], [7.409, 6.674, 19.312], [7.521, 5.427, 20.96], [7.49, 1.919, 24.634], [3.986, 0.487, 23.106], [0.487, 4.362, 24.561], [0.404, 6.538, 19.103], [5.739, 9.573, 22.615], [2.236, 6.853, 22.796], [5.74, 3.069, 24.2], [2.238, 1.601, 22.811], [5.253, 5.945, 16.445], [5.735, 6.847, 22.803], [7.302, 8.19, 20.708], [2.233, 9.577, 22.61], [9.238, 4.326, 22.61], [2.238, 3.073, 24.196], [5.739, 1.598, 22.818], [4.012, 1.479, 19.291], [0.704, 2.916, 20.885], [9.236, 1.601, 22.814], [7.487, 0.484, 23.106], [4.134, 3.281, 16.884], [9.877, 7.728, 12.733], [5.676, 0.18, 18.953], [2.234, 8.317, 24.189], [1.926, 5.179, 18.735], [5.744, 4.079, 20.498], [0.485, 5.736, 23.088], [7.49, 4.359, 24.568], [9.23, 9.576, 22.613], [9.4, 3.853, 20.666], [5.937, 4.03, 17.064], [0.486, 7.166, 24.615], [4.042, 0.282, 20.974], [7.588, 2.897, 20.578], [4.888, 0.792, 13.81], [3.359, 3.914, 13.913], [0.856, 1.494, 19.629], [9.673, 2.277, 19.019], [0.618, 7.227, 17.265], [3.91, 0.019, 10.022], [0.789, 6.39, 14.778], [5.704, 2.641, 18.858], [2.187, 9.302, 13.536], [8.781, 5.548, 14.186], [8.078, 0.159, 14.933], [8.696, 10.316, 18.773], [2.404, 3.76, 12.188], [5.876, 7.913, 18.607], [9.599, 7.238, 14.602], [2.085, 7.32, 15.987], [4.5, 2.528, 13.492], [6.068, 7.596, 16.681], [2.676, 5.535, 16.142], [6.808, 4.051, 15.245], [7.726, 6.834, 17.12]]}, "structure_after_r2SCAN": {"cell_angstrom": [10.5, 10.5, 30.0], "elements": "O O Si O Si O O O O O Si Si O O O O O O O Si O O Si O O O O O Si O O O O Si O Si O Si O O Si O O O Si O O O Si O Si Si Si Si Si O O O O O O O O O Si Si Si Si O Si O Si O O O Hf O O O O O O O Hf Hf O O O O O Hf Hf O O O O O O Hf Hf O O Hf O Hf O O Hf Hf O Hf Hf O O Hf O Hf O O Hf O O O O O O Hf O Hf O O Hf O O O Hf O Hf Hf O O Hf Hf O O O Ga Te Ga O O O O O Te O Te O O O Te Te O Te O O O", "tags": "11101100100001111100010011001010101110101001101101000000001100000111111121221212111222211121221111211111122112211222122221212222112211121122211211111111111111111111111", "positions_angstrom": [[0.088, 2.22, 11.908], [0.08, 3.874, 9.752], [2.419, 0.39, 9.563], [2.556, 7.418, 8.835], [0.524, 2.385, 10.357], [8.862, 2.752, 13.779], [2.048, 0.667, 8.008], [3.734, 3.728, 6.075], [1.533, 9.59, 9.97], [0.396, 8.59, 7.791], [4.088, 7.032, 8.485], [5.14, 9.681, 6.956], [4.251, 5.845, 7.397], [6.491, 4.951, 18.823], [5.478, 0.214, 12.187], [3.453, 7.735, 14.257], [0.191, 7.422, 10.122], [0.784, 5.608, 11.842], [7.866, 5.01, 7.686], [4.957, 4.532, 6.759], [5.914, 10.472, 8.157], [8.224, 10.426, 9.451], [1.022, 4.642, 8.648], [4.654, 8.32, 7.695], [9.67, 4.624, 18.77], [6.212, 9.052, 10.273], [7.579, 8.41, 7.986], [7.849, 2.363, 8.425], [9.716, 3.235, 17.803], [9.134, 9.117, 5.914], [1.353, 7.9, 20.006], [1.551, 3.405, 7.736], [7.023, 4.415, 10.029], [1.189, 8.236, 9.139], [8.178, 1.972, 11.117], [10.151, 6.697, 11.465], [4.276, 8.421, 11.67], [7.139, 3.821, 8.505], [3.443, 6.056, 11.81], [9.204, 5.132, 5.543], [2.23, 5.1, 11.343], [6.347, 9.361, 5.88], [3.873, 10.435, 6.283], [2.229, 5.039, 9.702], [8.083, 4.163, 14.047], [7.524, 7.031, 5.799], [6.152, 6.378, 11.855], [2.025, 1.792, 10.278], [2.306, 0.413, 6.425], [6.646, 0.804, 14.914], [7.704, 5.474, 6.137], [7.001, 9.549, 8.981], [0.225, 5.644, 5.93], [2.143, 3.384, 6.195], [7.676, 8.526, 6.361], [5.615, 3.677, 7.976], [6.231, 4.824, 5.73], [2.024, 1.841, 5.691], [4.925, 6.645, 9.754], [10.137, 1.438, 9.409], [0.423, 7.21, 5.474], [0.58, 5.734, 7.524], [1.295, 9.807, 5.759], [1.266, 4.502, 5.366], [0.193, 8.676, 6.199], [4.727, 6.899, 11.333], [7.3, 5.313, 11.347], [8.544, 1.471, 9.602], [8.706, 6.083, 11.125], [9.112, 1.846, 12.461], [7.349, 4.348, 12.626], [4.967, 9.769, 11.043], [9.597, 6.662, 22.782], [0.79, 5.246, 20.895], [7.847, 9.414, 24.555], [6.1, 8.126, 24.175], [7.972, 8.809, 14.751], [2.602, 4.142, 22.592], [9.544, 7.364, 19.317], [4.351, 1.732, 24.614], [4.329, 2.705, 20.65], [0.457, 3.318, 16.832], [8.199, 2.777, 17.454], [9.603, 2.883, 24.18], [0.849, 0.298, 23.081], [6.105, 4.134, 22.595], [0.853, 1.732, 24.609], [4.3, 8.09, 20.431], [0.699, -0.055, 20.852], [2.637, 0.053, 19.031], [9.598, 8.126, 24.174], [9.452, 9.156, 20.36], [4.344, 9.416, 24.55], [7.848, 6.974, 24.602], [3.763, 10.466, 14.662], [2.469, 2.936, 14.963], [4.394, 5.155, 20.937], [8.942, 0.332, 13.064], [7.849, 5.543, 23.075], [7.791, 1.191, 19.191], [7.862, 0.076, 20.941], [2.574, 2.493, 18.786], [5.967, 9.116, 20.415], [1.278, 9.072, 15.099], [2.707, 9.183, 20.527], [4.346, 6.976, 24.601], [4.349, 4.171, 24.547], [2.716, 4.027, 20.452], [2.503, 3.647, 16.965], [0.845, 9.417, 24.546], [4.347, 5.545, 23.075], [7.761, 6.518, 19.321], [7.883, 5.255, 20.95], [7.853, 1.73, 24.616], [4.35, 0.298, 23.087], [0.851, 4.173, 24.543], [0.742, 6.313, 19.032], [6.103, 9.384, 22.597], [2.6, 6.664, 22.777], [6.103, 2.88, 24.182], [2.602, 1.412, 22.793], [5.484, 5.8, 16.545], [6.099, 6.658, 22.785], [7.654, 8.029, 20.704], [2.596, 9.388, 22.592], [9.601, 4.137, 22.592], [2.602, 2.884, 24.178], [6.102, 1.409, 22.8], [4.363, 1.313, 19.243], [1.059, 2.71, 20.883], [9.6, 1.412, 22.796], [7.851, 0.295, 23.088], [4.468, 3.101, 16.928], [10.008, 7.654, 12.792], [6.035, 0.023, 18.918], [2.598, 8.128, 24.171], [2.305, 5.001, 18.682], [6.098, 3.898, 20.492], [0.848, 5.547, 23.07], [7.854, 4.17, 24.55], [9.593, 9.387, 22.595], [9.768, 3.659, 20.653], [6.258, 3.887, 17.095], [0.85, 6.977, 24.597], [4.416, 0.122, 20.944], [7.949, 2.719, 20.569], [5.154, 0.857, 13.838], [3.575, 3.907, 13.844], [1.214, 1.304, 19.604], [10.019, 2.086, 19.0], [0.774, 6.873, 17.112], [3.927, 0.006, 10.019], [1.202, 6.429, 14.58], [6.068, 2.483, 18.856], [2.572, 9.321, 13.754], [9.181, 5.376, 14.203], [8.375, 0.077, 14.91], [9.02, 10.134, 18.739], [2.538, 3.729, 12.176], [6.213, 7.762, 18.617], [9.921, 7.083, 14.644], [2.375, 7.156, 16.034], [4.803, 2.594, 13.439], [6.354, 7.42, 16.714], [2.913, 5.347, 16.04], [7.101, 4.045, 15.279], [8.003, 6.635, 17.125]]}, "run_times": ["melt and quench of 2 cells with the learned potential PET-MAD, 64 runs (167 atoms): 2,304 to 5,700 s each on 4 vCPUs (AMD EPYC, Intel Xeon).", "r²SCAN relaxation, 128 runs (167 atoms): 124 to 1,288 s each on 16 vCPUs (AMD EPYC, Intel Xeon).", "HSE06 single point, 3 runs (167 atoms): 437 to 602 s each on 16 vCPUs (AMD EPYC)."]}